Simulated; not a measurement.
{"formula": "Sn2GeS4", "space_group": "Cm", "property": "Mössbauer parameters", "of": {"nucleus": "119Sn"}, "method": {"name": "r²SCAN+rVV10", "program": "dft", "known_error": "In our tests its isomer shifts missed 27 measured ones by 0.12 mm/s on average, and its splittings were typically a quarter off, and too large for tin(II)."}, "notes": ["The parameters are for atoms at rest. Velocities are for the γ ray of 23.87 keV. The splitting has the sign of eQVzz, for the excited level's tabulated quadrupole moment Q of −132 mb (Stone, IAEA, INDC(NDS)-0833, 2021).", "The isomer shift is against CaSnO₃ or SnO₂, from the density at the nucleus by a straight line that is fitted to the measured shifts of 27 sites. How well it ranks similar crystals hasn't been tested.", "Spin–orbit coupling is left out, which can move the gradients at and beside Sn. In our tests it moved some heavy elements' by next to nothing, and Bi's in Bi₂Se₃ by over half."], "caution": "The crystal's structure or ground state is in some doubt; see the notes after the results.", "structure": {"cell": {"a": 9.268, "b": 7.533, "c": 6.166, "beta": 119.34}, "sites": [["Sn", "4b", 0, 0.2298, 0], ["Ge", "2a", 0.3647, 0, 0.4625], ["S", "2a", 0.3454, 0, 0.083], ["S", "2a", 0.6079, 0, 0.8245], ["S", "4b", 0.2518, 0.2545, 0.4674]], "relaxed_in": "r²SCAN+rVV10", "starting_structure": "a calculated one from the Alexandria database"}, "values": {"sites": {"Sn": {"isomer_shift_mm_per_s": 3.51, "quadrupole_splitting_mm_per_s": -1.09, "Vzz_1e21_V_per_m2": 12.5, "asymmetry": 0.57, "Vzz_axis": "at 46° to its shortest bond (to S)"}}}, "ground_state": {"method": "r²SCAN+rVV10", "program": "dft", "energy_above_hull_meV_per_atom": 85, "magnetic_order": "none"}, "notes_on_the_results": {"notes": ["By Löwdin's projections, Sn's valence shell holds 1.82 s and 1.67 p electrons, of which the p orbital along the axis of Vzz holds 0.46 electrons, and the two across it 0.61 each on average. These counts move charge from anions to cations, so they compare only between sites with like neighbours, and to about 0.03 electron. In our tests an imbalance of under 0.2 electron followed the gradient poorly. In a few test crystals an s electron was worth about +3.6 mm/s of shift, and a p electron −0.4.", "The remaining notes are on the crystal's structure and ground state.", "Another structure of this formula, one built by analogy with a form of Sn₂SiS₄, in space group P2_1/c, lies 63 meV per atom below the crystal.", "At its size, the gap in r²SCAN+rVV10 is typically 20 to 40% too narrow, by our tests, and can be under half the real one."]}, "run_times": {"this_property": ["r²SCAN+rVV10 single point with electric field gradients (7 atoms, 245 k-points): 29 s on 4 vCPUs (Intel Xeon).", "r²SCAN+rVV10 single point (7 atoms, 245 k-points): 46 s on 4 vCPUs (Intel Xeon).", "Together these used 5.0 vCPU-minutes."]}}